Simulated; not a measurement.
{"formula": "ZrFeP", "space_group": "P-62m", "property": "orbital make-up of the electronic states", "method": {"name": "r²SCAN, with Löwdin's projections of the states", "program": "our DFT code", "known_error": "In our tests on 61 crystals, our DFT code and VASP agreed within 0.05 eV on a centre and 1 point on a share nine times in ten, but another choice of orbitals often changes a share by 10 to 60% of itself, and typically moves a centre by 0.1 eV, or by 0.3 for an early metal's d and 0.7 for a metal's p."}, "notes": ["Our DFT code projects the states on free atoms' orbitals, made orthogonal by Löwdin's method, and our own script averages over energy, so counts and shares are approximate.", "A shell's centre is the mean energy of the middle 80% of its filled states, over all its element's atoms, and its marks are the means around their 10% and 90% points. Its count includes its share of the bonds, so a formally empty shell has one too.", "Energies are from the Fermi level, and states are counted down to −12 eV, or −17 for Zr 4d and P 3p. A shell may have gaps between its marks, so its centre is a mean and needn't be a level. Weight in a distant band can pull a mark far out, and the centre too.", "Densities of states are of both spins, and are converged to about 5%, except beside narrow peaks and in dips. Those at the Fermi level are averaged over about 0.1 eV, so beside a steep edge they take in its tail.", "The rest of the states lies in shells that aren't named, such as most elements' outer s, or in no orbital, as between the atoms. Most metals' empty p shells aren't projected on, so their neighbours' counts and shares take in part of that weight.", "The remaining notes are on the crystal's structure and ground state.", "r²SCAN puts the magnetic metals Cr, Fe and Co too low in energy beside many of their compounds, so one that has been made can seem unstable, most of all where that element is among its competing phases.", "r²SCAN can give a metal moments that are too large, or that the real one lacks, and can choose the wrong order."], "caution": "The crystal's structure or ground state is in some doubt; see the notes after the results.", "values": {"filled_shells": {"Zr 4d": {"electrons_per_atom": 3.3, "centre_eV": -3.26, "lower_mark_eV": -8.1, "upper_mark_eV": -0.9}, "Fe 3d": {"electrons_per_atom": 6.8, "centre_eV": -2.47, "lower_mark_eV": -4.7, "upper_mark_eV": -0.8}, "P 3p": {"electrons_per_atom": 3.8, "centre_eV": -5.02, "lower_mark_eV": -6.7, "upper_mark_eV": -2.6}}, "states_at_the_fermi_level_per_eV_per_atom": 0.33, "mean_states_per_eV_per_atom_in_ranges_from_the_fermi_level": {"−1.5 to 0 eV": 0.57, "−0.3 to 0 eV": 0.26, "0 to 0.3 eV": 0.42, "0 to 1.5 eV": 0.67}, "shares_at_the_fermi_level_percent": {"Fe 3d": 45, "Zr 4d": 40, "P 3p": 7, "the rest": 8}, "states_at_the_fermi_level_per_eV_per_atom_of_its_element": {"Zr 4d": 0.4, "Fe 3d": 0.45, "P 3p": 0.068}}, "structure": {"cell": {"a": 6.508, "c": 3.556}, "sites": [["Zr", "3f", 0.4063, 0, 0], ["Fe", "3g", 0.7514, 0, 0.5], ["P", "1a", 0, 0, 0], ["P", "2d", "1/3", "2/3", 0.5]], "relaxed_in": "r²SCAN", "starting_structure": "a calculated one from the Open Quantum Materials Database"}, "ground_state": {"method": "r²SCAN", "program": "our DFT code", "energy_above_hull_meV_per_atom": 22, "magnetic_order": "antiferromagnetic"}, "notes_on_the_results": {"notes": ["Within 1.5 eV of the Fermi level the density of states, per eV and atom and averaged over about 0.1 eV, is highest (1.00) at +1.25 eV. Within 1.5 eV of the Fermi level it is lowest (0.22) at −0.25 eV.", "The remaining notes are on the crystal's structure and ground state.", "A non-collinear magnetic order, of which none was calculated, is likely to be lower.", "In its magnetic order, a distortion strains the crystal by up to 0.3% and shifts atoms by up to 0.02 Å, which is averaged out in the structure that is given."]}, "run_times": {"this_property": ["Our DFT code, r²SCAN single point with density of states (18 atoms, 240 k-points, 1,080-point k-mesh for the density of states, spin-polarised): 4.0 min on 16 vCPUs (Intel Xeon)."]}}